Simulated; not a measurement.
{"formula": "Ga4SnSb2Se", "space_group": "I-42m", "property": "surface energy and band edges", "of": {"face": "(0 0 1)", "terminations": ["SnSe, with 2 Ga at 1.48 Å beneath it as cut", "2 Ga, with 2 Sb at 1.54 Å beneath it as cut"]}, "method": {"name": "r²SCAN+rVV10 on a slab", "program": "dft"}, "notes": ["The cut breaks 5.5 Ga–Se (2.57 Å) and 5.5 Ga–Sn (2.61 Å) bonds per nm², for the two new faces together.", "The slab's two sides differ, so its energy and stress are their means, and any pair of numbers is in the order of the terminations.", "The slab is bare and stoichiometric. A learned potential (PET-OMat) chose its cut.", "The values leave out spin–orbit coupling.", "The remaining notes are on the crystal's structure and ground state.", "The ground state's two gaps alone don't show whether spin–orbit coupling has inverted the bands.", "With spin–orbit coupling a gap in r²SCAN+rVV10 is usually too narrow, unless the bands are inverted, so it needn't be nearer the real one than the gap without."], "caution": "Some of these results are doubtful; see the notes after them.", "values": {"mean_surface_energy_J_per_m2": null, "ionisation_energy_eV": null, "electron_affinity_eV": null}, "structure": {"cell": {"a": 6.032, "c": 12.081}, "sites": [["Ga", "8i", 0.2473, 0.2473, 0.3778], ["Sn", "2a", 0, 0, 0], ["Sb", "4d", 0, 0.5, 0.25], ["Se", "2b", 0, 0, 0.5]], "relaxed_in": "r²SCAN+rVV10", "starting_structure": "a calculated one from the Alexandria database", "slab": {"atoms": 64, "thickness_A": 24.2, "surface_cell": {"a": 8.53, "b": 8.53, "gamma": 90.0}}}, "ground_state": {"method": "r²SCAN+rVV10", "program": "dft", "energy_above_hull_meV_per_atom": 47, "magnetic_order": "none"}, "notes_on_the_results": {"notes": ["As cut, the slab seems to have an electric field inside, from a polar cut or from charge that passes between its sides, and it wasn't relaxed. Another termination of this face needn't have one. Such a field tilts a slab's levels, and makes its energy depend on its thickness. So its figures are unreliable, and none is given as a value.", "The remaining notes are on the crystal's structure and ground state.", "In r²SCAN+rVV10, a gap as narrow as this crystal's is often half the real one, or less."], "on_the_method": {"known_error": "None applies, since it gives no value."}}, "run_times": {"this_property": ["The learned potential PET-OMat, first guess at the structure, which DFT may not use (8 atoms): 7 s on 4 vCPUs (AMD EPYC).", "The learned potential PET-OMat, screening and relaxations of candidate slabs, 3 runs (at most 128 atoms): from 63 s (1 face) to 4.8 min (13 faces) on 16 vCPUs, summing to 7.9 min.", "r²SCAN+rVV10 single point, 32 runs: from 13 s (24 atoms, 9 k-points, cell with vacuum) to 4.5 min (64 atoms, 40 k-points, cell with vacuum) on 16 vCPUs (AMD EPYC), summing to 27 min.", "r²SCAN+rVV10 single point, 3 runs: from 21 s (8 atoms, 150 k-points) to 45 s (16 atoms, 105 k-points) on 4 vCPUs (AMD EPYC), summing to 95 s.", "r²SCAN+rVV10 single point, 3 runs: from 7 s (8 atoms, 128 k-points) to 53 s (16 atoms, 96 k-points) on 4 vCPUs, summing to 86 s.", "r²SCAN+rVV10 relaxation in a fixed cell, 12 runs (cell with vacuum): from 30 s (24 atoms, 16 k-points, 6 steps) to 1.8 min (64 atoms, 8 k-points, 7 steps) on 16 vCPUs (AMD EPYC), summing to 12 min.", "r²SCAN+rVV10 single point with band energies, 6 runs (cell with vacuum): from 50 s (32 atoms, 20 k-points, bands at 20 k-points) to 2.8 min (64 atoms, 12 k-points, bands at 17 k-points) on 16 vCPUs (AMD EPYC), summing to 10 min.", "r²SCAN+rVV10 single point with band energies, 2 runs (8 atoms, bands at 1 k-point): 9 s (75 k-points) and 12 s (5×5×5 k-mesh) on 4 vCPUs (AMD EPYC).", "HSE06 single point with band energies (8 atoms, 75 k-points, bands at 2 k-points): 27 s on 16 vCPUs (AMD EPYC).", "HSE06 single point, 6 runs (cell with vacuum): from 61 s (24 atoms, 9 k-points) to 4.8 min (48 atoms, 6 k-points) on 16 vCPUs (AMD EPYC), summing to 16 min.", "Together these used 20 vCPU-hours.", "These runs were for 8 cuts of its faces together."]}}